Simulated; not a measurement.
{"formula": "LaLuS3", "space_group": "Cmcm", "property": "band gap", "method": {"name": "HSE06, without phonons or spin–orbit coupling, but for the values that name the coupling", "program": "dft", "known_error": "In our tests on 150 semiconductors to which it gave 1 to 4 eV, HSE06 missed the measured gap by 0.3 eV on average, and was up to about 1 eV too narrow in ionic ones."}, "notes": ["HSE06's band edges were sought on its k-mesh, at points where the ground state's bands lie at or near their edges, and where its own levels pointed to a narrower gap. So a place that symmetry doesn't fix is usually taken from those bands, and is only rough.", "Coordinates of k are in the reciprocal axes of the conventional cell."], "structure": {"cell": {"a": 3.921, "b": 12.634, "c": 9.545}, "sites": [["La", "4c", 0, 0.254, 0.25], ["Lu", "4a", 0, 0, 0], ["S", "4c", 0, 0.917, 0.25], ["S", "8f", 0, 0.3602, 0.5612]], "relaxed_in": "r²SCAN", "starting_structure": "a calculated one from the Open Quantum Materials Database"}, "values": {"band_gap_eV": 1.54, "gap_type": "indirect", "valence_top_at": "Γ", "conduction_bottom_at": "zone-boundary point k = (0, 1, 0)", "least_direct_gap_eV": 2.04, "least_direct_gap_at": "near k = (0, 0.71, 0)", "band_gap_with_spin_orbit_eV": 1.53}, "ground_state": {"method": "r²SCAN", "program": "dft", "energy_above_hull_meV_per_atom": 0, "band_gap_eV": 1.07, "magnetic_order": "none"}, "notes_on_the_results": {"notes": ["The gap with spin–orbit coupling is HSE06's, less the 0.01 eV that the coupling takes from the gap in r²SCAN on this structure."]}, "run_times": {"this_property": ["HSE06 single point with band energies (10 atoms, 96 k-points, bands at 1 k-point): 21 s on 16 vCPUs (AMD EPYC).", "r²SCAN+SOC single point with band energies (10 atoms, 48 k-points, with a search for the band edges over many further k-points): 11 s on 16 vCPUs (AMD EPYC).", "Together these used 8.5 vCPU-minutes.", "Of these, the runs added for a study of the band edges with spin–orbit coupling (methods run: r²SCAN+SOC) used 2.9 vCPU-minutes.", "A calculation may also rest on runs that weren't added for it."]}}